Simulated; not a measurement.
{"formula": "Sr3AlO4F", "space_group": "I4/mcm", "property": "elastic stiffness", "method": {"name": "r²SCAN, from the stresses under strains of about 1% with the atoms relaxed, at 0 K", "program": "dft", "known_error": "In our tests of r²SCAN on semiconductors and insulators without moments, the bulk modulus was typically 6% from the measured one (167 crystals), and the shear modulus 4%, mostly too high (57)."}, "notes": ["The constants are the independent ones, in Voigt's notation, with x along a and y in the plane of a and b.", "The first three moduli are a polycrystal's, as Hill's means of Reuss's and Voigt's bounds, and they give the sound speeds and the Debye temperature. The hydrostatic bulk modulus is a single crystal's, in the limit of zero pressure. The minimum conductivity is Cahill's estimate of what vibrations alone would carry in the same solid fully disordered, at high temperature, and isn't the crystal's.", "An elastically stable crystal can still have unstable vibrations.", "The remaining notes are on the crystal's structure and ground state.", "The gap in r²SCAN is typically 20 to 30% too narrow, by our tests."], "structure": {"cell": {"a": 6.754, "c": 11.158}, "sites": [["Sr", "4a", 0, 0, 0.25], ["Sr", "8h", 0.1678, 0.6678, 0], ["Al", "4b", 0, 0.5, 0.25], ["O", "16l", 0.1426, 0.6426, 0.3517], ["F", "4c", 0, 0, 0]], "relaxed_in": "r²SCAN", "starting_structure": "a calculated one from the Materials Project"}, "values": {"bulk_modulus_GPa": 100, "shear_modulus_GPa": 61.3, "young_modulus_GPa": 153, "poisson_ratio": 0.25, "elastically_stable": true, "elastic_constants_GPa": {"C11": 155, "C12": 65.5, "C13": 65.8, "C33": 206, "C44": 71.6, "C66": 61.8}, "density_g_per_cm3": 4.87, "hydrostatic_bulk_modulus_GPa": 99.7, "bulk_modulus_bounds_GPa": [99.7, 101], "shear_modulus_bounds_GPa": [60.3, 62.3], "universal_anisotropy_index": 0.18, "bulk_over_shear_modulus": 1.64, "young_moduli_along_x_y_z_GPa": [119, 119, 167], "linear_compressibilities_along_x_y_z_per_TPa": [3.81, 3.81, 2.42], "longitudinal_sound_speed_km_per_s": 6.12, "transverse_sound_speed_km_per_s": 3.55, "mean_sound_speed_km_per_s": 3.94, "debye_temperature_K": 485, "minimum_lattice_thermal_conductivity_W_per_m_K": 1.3}, "ground_state": {"method": "r²SCAN", "program": "dft", "energy_above_hull_meV_per_atom": 0, "magnetic_order": "none"}, "run_times": {"this_property": ["r²SCAN relaxation in a fixed cell for the elastic constants, 5 runs (18 atoms, 75 k-points): from 15 s (1 step) to 78 s (6 steps) on 4 vCPUs (Intel Xeon 6975P-C), summing to 4.3 min."]}}